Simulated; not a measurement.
{"material": "amorphous Al₉₄Si₆ oxynitride with 28% N", "nominal_atomic_percent": {"Al": 40.13, "N": 16.04, "O": 41.26, "Si": 2.56}, "how_its_cells_were_made": "The learned potential PET-MAD-S 1.6 cooled 6 melts of about 100 atoms (starting temperature 3600 to 3900 K) at 79 to 85 K/ps, with its pressure corrected to DFT's, to 45% of their starting temperature, and then to 300 K in a few ps. VASP, in r²SCAN+rVV10 without spin, then relaxed each glass's atoms and volume at 0 K. Springs kept the hot anions from pairing. So fast a quench leaves more disorder than a real glass has, and the composition may really crystallise or unmix.", "cells": 6, "density": {"method": "The volume that VASP's r²SCAN+rVV10 gave after the learned potential's quench.", "known_error": "It was 4% from the measured density (root mean square) in 45 oxide glasses and dense films.", "g_per_cm3": 3.08}, "thermal_conductivity": {"method": "Calculated by the harmonic theory of Allen and Feldman, in r²SCAN+rVV10 without spin, by our plane-wave PAW DFT code. That relaxed each cell's atoms again at its volume, to 0.003 eV/Å, and found its force constants by perturbation theory, at 500 eV and Γ. They were interpolated to 4×4×4 wavevectors, with the long-ranged forces of the Born charges. A mode's diffusivity sums its couplings to the others by the heat flux, and we gave that sum's delta function a Gaussian's standard deviation of 1.6 meV, which is four spacings of the lower half of the modes. The modes have Bose–Einstein statistics, and the structure is frozen at every temperature. Anharmonicity, the long free paths of sound waves, any electrons' heat and a film's interfaces are left out.", "known_error": "It usually reads low, and it failed its check on films. For about 55 bulk oxide glasses at room temperature, it gave a median 0.8 of the measured value, and 0.65 to 1.1 for eight in ten. About a quarter of those were measured as diffusivities, which we multiplied by our own heat capacities. For 19 oxide and nitride films the median was 0.8 too, but that range was 0.5 to 1.6, and it predicted the changes between one laboratory's films no better than assuming none. In–Zn and In–Ga–Zn oxides read 0.45 to 0.75, and no oxide of Hf or Zr could be checked. Other temperatures are nearly unchecked, and the cold values can be much lower still, as Si₃N₄'s was at 100 K.", "numerical_tests": "In tests on three to fourteen oxide cells each, other k-points, a higher cutoff or HSE06 moved the value at 300 K by under 2%. Twice the atoms moved Al₂O₃'s by 2%, and SiO₂'s by −1 ± 8%. VASP's force constants, with our own sum, agreed within 3% in two cells.", "cautions": ["Some of these results are doubtful; see the notes after them."], "at_300_k_w_per_m_k": 1.49, "its_standard_error_over_the_cells": 0.02, "by_cell_at_300_k_w_per_m_k": {"1": 1.53, "2": 1.52, "3": 1.48, "4": 1.4, "5": 1.54, "6": 1.49}, "thermal_diffusivity_at_300_k_mm2_per_s": 0.628, "by_temperature_w_per_m_k": {"100 K": 0.56, "150 K": 0.898, "200 K": 1.16, "250 K": 1.35, "300 K": 1.49, "400 K": 1.68, "500 K": 1.78, "600 K": 1.85}, "notes_on_the_results": {"cautions": ["In cell 5, the Bragg reflections are near or over our limit for a glass, so there may be some crystalline order.", "In cells 1, 2, 4 and 6, halving or doubling the Gaussian changes the value at 100 K by 13 to 16%."]}}, "minimum_thermal_conductivity": {"method": "Cahill and Pohl's formula, for comparison, with the speeds of sound from Voigt's averages of VASP's r²SCAN+rVV10 elastic constants. For those a learned potential proposed how the ions follow a strain.", "known_error": "For about 75 oxides and nitrides, the value at 300 K was a median 1.0 times the measured one, and 0.7 to 1.6 for eight in ten. Such cells' Young's moduli average about a fifth under the measured ones, so the speeds are probably a tenth low.", "longitudinal_and_transverse_speeds_km_per_s": [8.54, 4.79], "at_300_k_w_per_m_k": 1.5, "at_high_temperature_w_per_m_k": 2.0}, "thermodynamics": {"method": "Our harmonic sums over the same r²SCAN+rVV10 modes of our DFT code, at constant volume.", "known_error": "They weren't checked against measurements. They leave out anharmonicity, expansion, the glass transition and the configurational entropy.", "heat_capacity_j_per_g_k": {"100 K": 0.208, "150 K": 0.379, "200 K": 0.535, "250 K": 0.666, "300 K": 0.771, "400 K": 0.917, "500 K": 1.01, "600 K": 1.06}, "vibrational_entropy_at_300_k_j_per_k_and_mole_of_atoms": 12.5, "zero_point_energy_mev_per_atom": 93.5}, "vibrations": {"method": "Our sums over the same harmonic r²SCAN+rVV10 modes and Allen–Feldman diffusivities of our DFT code, with the cells pooled. A participation ratio is 1 where all atoms share a mode's energy equally.", "known_error": "They weren't checked against measurements. In four cells of various glasses, VASP's wavenumbers agreed within about 5 cm⁻¹ (root mean square). So small a cell describes the lowest band poorly, and overstates a localised mode's participation ratio.", "columns": ["per cent of the modes", "their mean diffusivity in mm²/s", "per cent of the conductivity at 300 K", "their mean participation ratio at Γ", "per cent of the infrared intensity at Γ, by the Born charges of every cell"], "by_wavenumber_per_cm": {"0 to 100": [1.7, 1.858, 7.9, 0.29, 0.4], "100 to 200": [9.5, 0.866, 19.9, 0.48, 1.7], "200 to 300": [14.4, 0.742, 23.9, 0.49, 3.7], "300 to 400": [14.4, 0.677, 19.6, 0.49, 6.7], "400 to 500": [11.6, 0.581, 11.8, 0.47, 8.9], "500 to 600": [12.3, 0.437, 7.9, 0.43, 14.3], "600 to 700": [11.8, 0.314, 4.5, 0.37, 23.5], "700 to 800": [9.9, 0.262, 2.5, 0.28, 21.2], "800 to 900": [8.1, 0.244, 1.5, 0.23, 12.0], "900 to 1000": [4.6, 0.235, 0.6, 0.13, 5.0], "1000 to 1100": [1.6, 0.104, 0.1, 0.04, 2.3], "1100 to 1200": [0.1, 0.035, 0.0, 0.02, 0.3]}}, "dielectric_response": {"method": "Perturbation theory in r²SCAN+rVV10 by our DFT code, on a shifted 2×2×2 mesh, with the ions' part from the harmonic modes at Γ. One soft mode can dominate that part in a cell, so these are medians over every cell.", "known_error": "These weren't themselves checked against measurements. In 356 oxide cells both constants were a median 2% above those of a method in VASP, whose static constant erred by about 25% against measured oxides. That one was 1.6 to 1.8 times too high for five of nine films with much La or Zr, and only 0.4 to 0.6 of the four highest measured constants, those of Nb₂O₅, SrTa₂O₆, LaLuO₃ and a bismuth borate.", "electronic_dielectric_constant": 3.19, "static_dielectric_constant": 8.76, "mean_born_charges_e": {"Al": 2.7, "N": -2.23, "O": -1.94, "Si": 3.06}}, "run_times": ["r²SCAN+rVV10 relaxation, perturbation theory with a field and Allen–Feldman sums in our DFT code, 6 runs (98 to 101 atoms): 294 to 423 s each on 16 vCPUs (AMD EPYC)."]}